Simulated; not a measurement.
{"formula": "Hf2TeS6", "space_group": "C2/m", "property": "point defect", "of": {"defect": "S vacancy", "site": ["S", "4i", 0.4932, 0, 0.7389]}, "method": {"name": "r²SCAN+rVV10 supercell at one k-point, searched from several starting structures in PBEsol, corrected for its size, and set against HSE06's band edges", "program": "VASP 6.6.1, with our DFT code for the band edges and the permittivity, and pydefect 0.10.1 for the correction", "known_error": "Seven anion vacancies' levels were 0.6 eV from measured ones on average; formation energies were 0.5 eV off for Schottky and Frenkel pairs, nearly all in halides, and a like calculation of neutral oxygen vacancies was 0.8 eV off."}, "notes": ["Charges from +2 to −2 were calculated, in a supercell of 54 atoms whose images lie 11.0 Å apart. There, at one mean-value k-point, away from Γ, VASP relaxed 15 defect structures with PBEsol, and then, with r²SCAN+rVV10, the best at each charge that the defect held. A relaxation stops, often at its first step in the second functional, once it is predicted to gain under 4 meV more in the first or 8 meV in the second, and that gain is counted. One that runs out of steps may have up to 50 meV left. The size correction (after Kumagai and Oba) uses a static permittivity of 5 to 137 by axis. Of three sites it is on the one that is lowest at a charge of +2, by 0.42 and 1.07 eV in PBEsol. Its other charges were started only there, and on another site its levels may differ.", "The remaining notes are on the crystal's structure and ground state.", "The gap in r²SCAN+rVV10 is typically 20 to 30% too narrow, by our tests."], "caution": "Some of these results are doubtful; see the notes after them.", "structure": {"cell": {"a": 16.123, "b": 3.676, "c": 7.354, "beta": 102.36}, "sites": [["Hf", "4i", 0.3307, 0, 0.6625], ["Te", "2a", 0, 0, 0], ["S", "4i", 0.1673, 0, 0.0951], ["S", "4i", 0.1698, 0, 0.5785], ["S", "4i", 0.4932, 0, 0.7389]], "relaxed_in": "r²SCAN+rVV10", "starting_structure": "a calculated one from the Alexandria database"}, "values": {"host_band_gap_eV": 1.75, "stable_charges": [2, 0, -1, -2], "transition_levels": [{"charges": "+2/0", "above_valence_band_eV": 0.62, "below_conduction_band_eV": 1.13}, {"charges": "0/-1", "above_valence_band_eV": 1.34, "below_conduction_band_eV": 0.42}, {"charges": "-1/-2", "above_valence_band_eV": 1.4, "below_conduction_band_eV": 0.35}], "formation_energy_with_fermi_level_at_valence_band_top_eV": {"+2": 0.05, "+1": 0.78, "0": 1.3, "-1": 2.64, "-2": 4.04}, "formation_energy_with_fermi_level_in_mid_gap_eV": 1.3, "growth_for_these_energies": {"favours_the_defect": "most", "chemical_potentials_from_elements_at_0_K_eV": {"S": -0.15}, "in_equilibrium_with": ["the phases into which the crystal would decompose, in its place", "solid HfS₃ from the Materials Project", "solid HfS₂ from the Materials Project"]}, "opposite_growth": {"chemical_potentials_from_elements_at_0_K_eV": {"S": 0.0}, "in_equilibrium_with": ["the phases into which the crystal would decompose, in its place", "elemental S"], "adds_to_formation_energy_eV": 0.15}, "unpaired_electrons": {"+2": 0, "0": 0, "-1": 1, "-2": 0}, "capture_of_a_carrier": {"charge_before": 2, "captures": "electron", "zero_phonon_line_eV": 1.03, "relaxation_energy_eV": 0.77, "mean_phonon_energy_meV": 26, "huang_rhys_factor": 29.3, "classical_barrier_to_nonradiative_capture_eV": 0.02, "emission_peak_if_radiative_eV": null, "emission_width_at_300_K_eV": null}}, "ground_state": {"method": "r²SCAN+rVV10", "program": "our DFT code", "energy_above_hull_meV_per_atom": 71, "magnetic_order": "none"}, "notes_on_the_results": {"notes": ["Aligned by the mean electrostatic potential, HSE06's valence-band top lies 0.18 eV below r²SCAN+rVV10's, and its conduction-band bottom 0.21 eV above r²SCAN+rVV10's, whose gap is 1.36 eV with the supercell's settings. These values leave out spin–orbit coupling, which hardly changes the ground state's gap. Unless it is said below, a deep level stays put while those edges move, so its depth changes by that edge's shift.", "The level (+2/0) takes more than one electron at once (negative U), and there the charge +1 lies 0.10 eV higher.", "At a charge of +2, its nearest Hf (at first 2.56 Å away) moves about 0.45 Å outwards, and its 2 nearest Te (at first 2.64 Å away) move about 0.05 Å outwards. At a charge of 0, its nearest Hf (at first 2.56 Å away) moves about 0.25 Å outwards, and its 2 nearest Te (at first 2.64 Å away) move by up to 0.4 Å inwards. At a charge of −1, with one unpaired electron and 57% of the atoms' spin on two Te, its nearest Hf (at first 2.56 Å away) moves about 0.2 Å outwards, and its 2 nearest Te (at first 2.64 Å away) move about 0.35 Å inwards. At a charge of −2, its nearest Hf (at first 2.56 Å away) moves by under 0.05 Å on average, and its 2 nearest Te (at first 2.64 Å away) move about 0.4 Å inwards.", "These energies put the crystal 71 meV per atom above its competing phases of other formulas, so it is taken as level with them, which narrows the chemical potentials' range or fixes them.", "At a charge of +2 the defect can capture an electron from the conduction-band bottom, which frees 1.03 eV. The atoms then move, by 4.6 amu^½ Å in mass-weighted distance, and give 0.77 eV to phonons, so the emission peaks at 0.26 eV. Of that relaxation, 0.27 eV is the correction for the cell's size, mostly for the ions' polarisation beyond it. The motion and its forces are only those within the cell. By the forces that set off that motion, the phonons' mean energy is 26 meV, and so the Huang–Rhys factor is 29. That makes the band 0.34 eV wide at half its height in the cold, and 0.49 eV at 300 K. The two states' parabolas cross 0.02 eV up, which is the classical barrier to capture without light. Any error in HSE06's gap passes into these energies. This capture is at the level (+2/+1), 0.72 eV above the valence-band top and 1.03 eV below the conduction-band bottom. That isn't among the levels above, since the state at a charge of +1 misses being stable by 0.10 eV where it comes nearest. In that state, with one unpaired electron and 69% of the atoms' spin on one Te and one S, its nearest Hf (at first 2.56 Å away) moves about 0.35 Å outwards, and its 2 nearest Te (at first 2.64 Å away) move by up to 0.2 Å inwards. Stiff modes rule the phonons' mean energy, so the Huang–Rhys factor is a lower bound. By these energies so much of what the capture frees goes to phonons that it would hardly give light, so its peak and width are only for information. In our tests in GaN, this method's emission peaks were 0.15 to 0.9 eV too low.", "No growth is in equilibrium with so unstable a crystal. Its own atoms' chemical potentials are on average 0.07 eV higher than those that are used, and one element's may be many times that, which would shift the formation energies, but not the levels.", "The charge −1 is stable by only 0.03 eV, which is within this method's error, so it may not be stable at all."]}, "run_times": {"this_property": ["Our DFT code, r²SCAN single point, 2 runs (9 atoms): 9 s (36 k-points) and 13 s (200 k-points) on 4 vCPUs (AMD EPYC).", "Our DFT code, r²SCAN single point with band energies, 3 runs (9 atoms, 36 k-points): from 11 s (bands at 25 k-points) to 22 s (bands at 110 k-points) on 4 vCPUs (AMD EPYC), summing to 48 s.", "Our DFT code, HSE06 single point with band energies (9 atoms, 80 k-points, bands at 4 k-points): 97 s on 16 vCPUs (AMD EPYC).", "Our DFT code, r²SCAN single point with band energies (9 atoms, 96 k-points, bands at 4 k-points): 18 s on 4 vCPUs (Intel Xeon).", "Our DFT code, r²SCAN DFPT Γ-point phonons, permittivity and Born charges with their ground state (9 atoms, 80 k-points, further k-points of its own for the field's response): 38 s on 16 vCPUs (AMD EPYC).", "Our DFT code, r²SCAN DFPT Γ-point phonons with their ground state (9 atoms, 288 k-points): 74 s on 16 vCPUs (Intel Xeon).", "pydefect, finite-size charge corrections, 18 runs: 3 to 4 s each on 4 vCPUs, summing to 57 s.", "Its runs, timed or not, include those on the perfect crystal, and any on an element, but not those behind its hull of competing phases."]}}